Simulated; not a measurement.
{"formula": "SrPt3Ge2", "space_group": "P6/mmm", "property": "optical response and colour of a metal", "method": {"name": "r²SCAN", "program": "dft", "known_error": "In our tests on 21 metals, its reflectance near 633 nm missed the measured one by 4 percentage points in the median, but by 19 to 28 in copper, TiN and AuAl₂, and in an earlier test by 38 in VN."}, "notes": ["The spectrum is that of independent particles, without local fields or spin–orbit coupling. The free electrons' damping isn't calculated, but taken as 0.1 eV. The transitions between bands are smeared by 0.1 eV, and their lifetimes, which would smooth peaks and dips, are left out.", "A reflectance is a flat surface's at normal incidence, and the colour is that of its mirror reflection in daylight. They and ε are means over polarisations. The film is free-standing and has that mean ε, and the sunlight is AM1.5G. The sphere is far smaller than the wavelength, and a value for a range is a mean over photon energy.", "The lowest plasmon is taken as the first energy at which ε₁ rises through zero with an ε₂ under 2, or under 5 if that zero is sharp. The strongest peak of energy loss can lie far higher. Over 8 eV ε₁ often grazes zero, so the plasmon can be many eV wide, and another zero could have counted. Its energy hasn't been tested against measurement."], "caution": "The crystal's structure or ground state is in some doubt; see the notes after the results.", "structure": {"cell": {"a": 5.772, "c": 3.89}, "sites": [["Sr", "1a", 0, 0, 0], ["Pt", "3g", 0.5, 0, 0.5], ["Ge", "2c", "1/3", "2/3", 0]], "relaxed_in": "r²SCAN", "starting_structure": "a calculated one from the Alexandria database"}, "values": {"unscreened_plasma_energy_of_free_electrons_eV": 5.75, "least_unscreened_plasma_energy_over_polarisations_eV": 4.3, "polarisation_of_plasmon_and_onset": "along c", "lowest_plasmon_eV": 15.2, "interband_onset_eV": null, "reflectance_percent": {"450 nm": 43, "550 nm": 57, "633 nm": 60, "650 nm": 60}, "permittivity_at_633_nm": {"ε1": -7.8, "ε2": 13}, "interband_ε2": {"0.5 eV": 51, "0.75 eV": 41, "1 eV": 26, "1.25 eV": 23, "1.5 eV": 17, "2 eV": 12, "3 eV": 7.9, "5 eV": 6.9}, "plasmonic_quality_−ε1/ε2_at_633_nm": 0.62, "colour_CIELAB": {"L*": 80, "a*": 0, "b*": 13, "C*": 13}, "sunlight_absorbed_by_an_opaque_piece_percent": 37, "daylight_through_a_10_nm_film_percent": 39, "width_of_hyperbolic_range_eV": 0.0, "absorption_of_a_small_sphere_in_water_um2_per_um3": {"400 to 700 nm": 24, "700 to 1350 nm": 5.9}, "mean_interband_ε2_from_800_to_2500_nm": 31}, "ground_state": {"method": "r²SCAN", "program": "dft", "energy_above_hull_meV_per_atom": 72, "magnetic_order": "none"}, "notes_on_the_results": {"notes": ["The free electrons' plasma energy is 5.75 eV (4.3 across c and 7.9 along c). The plasmon is given for light polarised along c, where the crystal conducts best. That polarisation's ε₁ first rises through zero at 4.45 eV, but with an ε₂ of 5.3 that is too damped to count as a plasmon. The lowest zero that is sharp, or has little loss, is the plasmon at 15.20 eV.", "Up to 8 eV, the mean ε₂ of the transitions between bands has a local peak of 7.8 at 5.8 eV. For light polarised along c, the ε₂ of the transitions between bands is already over 1 at 0.3 eV, the lowest energy that is looked at, so no onset is given. A clear window, in which it stays under 1 just above the plasmon, is looked for only where the plasmon lies under 5 eV.", "At 633 nm, by axis, ε is −2.3 + 12i across c and −19 + 13i along c. Depending on the polarisation, it reflects 50% across c and 79% along c, a contrast of 29 points.", "Between 0.5 and 5 eV, a small sphere of it in water absorbs with its most prominent peak at 3.92 eV, where its cross-section for each volume is 48 μm² per μm³ and ε is −1.7 + 6.1i for the polarisation that absorbs most. The sphere's plasmon needs ε₁ near −3.5 and a small ε₂.", "From 2.52 eV to 4.44 eV, ε₁ is negative for one polarisation and positive for another, and that is the widest of several such stretches. But to count as hyperbolic it has to be larger in size than ε₂ in both, and no such range is 0.05 eV wide. Within that stretch it comes nearest at 3.48 eV, where ε is 2.0 + 7.1i across c and −3.4 + 7.1i along c.", "The remaining notes are on the crystal's structure and ground state.", "Another structure of this formula, one built by analogy with a form of SrNi₃Ge₂, in space group P6_3/mmc, lies 22 meV per atom below the crystal."]}, "run_times": {"this_property": ["r²SCAN single point with independent-particle optics (6 atoms, 704 k-points, 102 bands, k·p interpolation between the k-points): 74 s on 4 vCPUs (AMD EPYC)."]}}